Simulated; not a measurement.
{"formula": "Cr5S4", "space_group": "I4/m", "property": "band gap", "method": {"name": "HSE06, without phonons or spin–orbit coupling", "program": "dft", "known_error": "In our tests HSE06 left no gap in two magnets that are measured to have one of about 1 eV or more."}, "notes": ["The calculation keeps the crystal's symmetry, so it could miss a gap that needs orbitals or charges to order, or atoms to pair.", "The remaining notes are on the crystal's structure and ground state.", "r²SCAN can give a metal moments that are too large, or that the real one lacks, and can choose the wrong order.", "r²SCAN's large moments on Cr made several metals' volumes over 5% too large in our tests.", "r²SCAN puts the magnetic metals Cr, Fe and Co too low in energy beside many of their compounds, so this crystal's energy above the hull may be too high."], "structure": {"cell": {"a": 9.192, "c": 3.505}, "sites": [["Cr", "2a", 0, 0, 0], ["Cr", "8h", 0.2954, 0.3795, 0], ["S", "8h", 0.0627, 0.2548, 0]], "relaxed_in": "r²SCAN", "starting_structure": "a calculated one from the Open Quantum Materials Database"}, "values": {"band_gap_eV": 0.0}, "ground_state": {"method": "r²SCAN", "program": "dft", "energy_above_hull_meV_per_atom": 65, "band_gap_eV": 0.0, "magnetic_order": "antiferromagnetic"}, "run_times": {"this_property": ["HSE06 single point with band energies (18 atoms, 72 k-points, bands at 9 k-points, spin-polarised): 61 s on 16 vCPUs (AMD EPYC).", "HSE06 single point with band energies (18 atoms, 72 k-points, bands at 9 k-points, spin-polarised): 40 s on 32 vCPUs (Intel Xeon).", "PBEsol+U single point, 2 runs (18 atoms, 8 k-points, spin-polarised): 8 s each on 4 vCPUs (AMD EPYC).", "PBEsol+U search for the lowest filling of the orbitals (18 atoms, 8 k-points, spin-polarised, light settings): 54 s on 4 vCPUs (AMD EPYC).", "Together these used 42 vCPU-minutes."]}}